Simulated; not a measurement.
{"formula": "Sr3Sn2O7", "space_group": "Cmcm", "property": "lattice thermal conductivity", "of": {"temperature_K": 300}, "method": {"name": "harmonic phonons by finite displacements in r²SCAN", "program": "Our DFT code for the forces and phonopy 4.13 for the interpolation, with our own scripts for the force constants and sums", "known_error": "In our tests of r²SCAN, 11 of 136 crystals with a measured structure had an imaginary mode, and in 7 crystals whose lowest mode was at 20i to 73i cm⁻¹, VASP's lay within 9 cm⁻¹ of it."}, "notes": ["The values leave out spin–orbit coupling.", "The remaining notes are on the crystal's structure and ground state.", "The gap in r²SCAN is typically 20 to 30% too narrow, by our tests."], "caution": "Some of these results are doubtful; see the notes after them.", "structure": {"cell": {"a": 20.539, "b": 5.798, "c": 5.722}, "sites": [["Sr", "4c", 0, 0.2468, 0.25], ["Sr", "8g", 0.1868, 0.2388, 0.25], ["Sn", "8g", 0.0985, 0.7489, 0.25], ["O", "4c", 0, 0.6832, 0.25], ["O", "8e", 0.0842, 0, 0], ["O", "8e", 0.3897, 0, 0], ["O", "8g", 0.197, 0.8038, 0.25]], "relaxed_in": "r²SCAN", "starting_structure": "a calculated one from the Materials Project"}, "values": {"conductivity_W_per_m_K": null}, "ground_state": {"method": "r²SCAN", "program": "our DFT code", "energy_above_hull_meV_per_atom": 1, "magnetic_order": "none"}, "notes_on_the_results": {"notes": ["No conductivity was calculated, since the Boltzmann equation needs every phonon to be real.", "There are imaginary modes at 2 of the 6 wavevectors that were calculated. The lowest calculated mode is 55i cm⁻¹ at Γ. It has 57% of its kinetic energy on O and 43% on Sr. O moves furthest. So the crystal would distort at 0 K, unless zero-point motion prevents it. Heat can make such a structure stable, which harmonic phonons can't show."]}, "run_times": {"this_property": ["Our DFT code, r²SCAN single point (24 atoms, 72 k-points): 28 s on 4 vCPUs (AMD EPYC).", "Our DFT code, r²SCAN single point, 96 runs: from 13 s (24 atoms, 72 k-points) to 1.9 min (48 atoms, 36 k-points) on 16 vCPUs, summing to 74 min.", "Our DFT code, r²SCAN DFPT permittivity and Born charges with their ground state (24 atoms, 32 k-points, 64-point k-mesh for the field's response in a reduced basis): 8.6 min on 16 vCPUs (Intel Xeon).", "phonopy, phonon spectrum and thermal properties from given force constants (24 atoms): 21 s on 4 vCPUs (Intel Xeon).", "phonopy, phonon density of states from given force constants (24 atoms): 6 s on 4 vCPUs (Intel Xeon).", "Together these used 22 vCPU-hours."]}}